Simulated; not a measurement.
{"molecule": "TaF2", "what": "The cross section and rate for the ionisation of tantalum difluoride by electrons, with its polarisability, in the gas", "formula": "F2Ta", "about": "Each species is calculated as one molecule in vacuum, in its lowest form found. Molecules are chosen to fill series, and some have never been made.", "series": ["The ions of MF2, in the gas", "The ions of TaFX, in the gas", "The ions of TaX2, in the gas", "The ions of TaHₙF2, in the gas", "The ions of TaH₂₋ₙFₙ, in the gas", "The ions of TaFₙ, in the gas", "The ions of TaF2Clₙ, in the gas", "The ions of TaF₂₋ₙClₙ, in the gas", "The ions of TaF₂₋ₙ(NH2)ₙ, in the gas", "The ions of TaF₂₋ₙ(OH)ₙ, in the gas"], "method": {"structure": "The lowest form found of the neutral, a quartet, from starts that the learned potential OrbMol-v2 proposed. It was relaxed in ωB97X-D3(BJ), in PySCF.", "cross_section": "The binary-encounter-Bethe (BEB) model of Kim and Rudd (Phys. Rev. A 50, 3954), a formula with no fitted constant, on the binding and kinetic energies of Hartree–Fock orbitals from PySCF 2.15.1. Those are in def2-TZVP. The level with the largest share (100%) of the orbital that ωB97X-D3(BJ)'s ion lacks is moved to ωB97M-V's vertical ionisation energy, as is any that lies above that, and the others keep Hartree–Fock's energies, which are often too deep. The rates depend strongly on those levels, so they're rougher than the peak. It's the total over all the ions that a collision gives, but leaves out excitation followed by autoionisation. Orbitals of like energies are listed together. Atoms beyond Ne have that basis uncontracted, and SBKJC core potentials, after Huo and Kim (Chem. Phys. Lett. 319, 576). Ionisation from those cores is left out.", "on_G₀W₀'s_levels": "The same sum, on ωB97X-D3(BJ)'s orbitals in that basis, with their binding energies from PySCF's G₀W₀ (density-fitted, by analytic continuation), and with no level moved. Each estimates a band of the photoelectron spectrum, without spin–orbit coupling, though beyond about 20 eV a real band often breaks up into satellites. Levels that DFT puts deeper than 40 eV only keep DFT's energies, and are marked so. A level's make-up is Löwdin's, in the free atoms' orbitals. Each spin has levels of its own, which only roughly stand for the ion's multiplets.", "dipole_and_polarisability": "ωB97M-V without its VV10 term, in PySCF, with all electrons in x2c-TZVPPall and diffuse functions. The polarisability is the electronic part alone, from the dipole in small static fields."}, "checks_against_measurements": ["On 1 measured peak cross section of a transition metal's compound, BEB on Hartree–Fock's levels is off by 0.30 Å² (2.0%), but that is too few to judge. BEB on G₀W₀'s levels is off by 9.7%.", "The rates, and the cross sections away from the peak, aren't checked.", "On 23 measured first photoelectron bands of transition metals' compounds (mostly closed shells), G₀W₀ is off by a mean of 0.25 eV (2.6%) and at most 0.7 eV, which passes the limit of 5% that was set beforehand. Their deeper levels aren't checked.", "On 16 measured polarisabilities (of hydrides, halides, three metallocenes and OsO4), ωB97M-V is off by a mean of 0.31 Å³ (3.6%), which passes the limit of 6% that was set beforehand, as do its trends. It had no case like this one, so this counts as unchecked."], "doubts": ["Some of these results are doubtful; see the notes after them."], "vertical_ionisation_energy_eV": {"ωB97M-V": 8.45, "PBE0-D3(BJ)": 8.6, "r²SCAN-D4": 8.54, "B2GP-PLYP-D3(BJ)": 8.41, "CCSD(T)": 8.46}, "Hartree–Fock_orbitals_[binding_eV,kinetic_eV,electrons]": [[9.2, 20.1, 1], [9.5, 39.1, 2, "moved to the ionisation energy"], [16.8, 83.8, 6], [17.3, 77.5, 4], [19.0, 79.7, 2], [40.6, 106.4, 2], [42.1, 104.3, 2], [47.1, 47.7, 2], [50.1, 49.3, 1], [51.4, 46.4, 3], [87.2, 36.1, 1], [89.4, 35.5, 1], [714.6, 1013.4, 4]], "BEB_cross_section_Å²": {"10 eV": 0.359, "12 eV": 0.919, "15 eV": 1.62, "20 eV": 2.75, "30 eV": 4.61, "50 eV": 6.14, "70 eV": 6.66, "100 eV": 6.71, "200 eV": 5.72, "500 eV": 3.6, "1000 eV": 2.25}, "its_peak": {"eV": 86, "Å²": 6.74}, "BEB_rate_coefficient_for_Maxwellian_electrons_m³_per_s": {"kT = 2 eV": {"value": 4.2e-16, "with_the_methods'_highest_and_lowest_ionisation_energies": [3.9e-16, 4.3e-16]}, "kT = 3 eV": {"value": 2.4e-15, "with_the_methods'_highest_and_lowest_ionisation_energies": [2.3e-15, 2.5e-15]}, "kT = 5 eV": {"value": 1.2e-14, "with_the_methods'_highest_and_lowest_ionisation_energies": [1.1e-14, 1.2e-14]}, "kT = 10 eV": {"value": 5e-14, "with_the_methods'_highest_and_lowest_ionisation_energies": [4.9e-14, 5.1e-14]}}, "on_G₀W₀'s_levels": {"G₀W₀_levels_[binding_eV,kinetic_eV,electrons,make-up]": [[8.2, 38.6, 2, "98% Ta 5d"], [9.1, 19.9, 1, "69% Ta 6s, 30% Ta 5d"], [14.9, 85.4, 6, "98% F 2p"], [15.4, 77.0, 4, "86% F 2p"], [16.9, 80.3, 2, "86% F 2p"], [35.2, 110.0, 2, "94% F 2s"], [36.4, 105.2, 2, "85% F 2s"], [43.8, 47.3, 2, "100% Ta 5p", "DFT's"], [45.9, 46.4, 4, "96% Ta 5p", "DFT's"], [79.5, 36.4, 2, "99% Ta 5s", "DFT's"], [673.3, 1012.9, 4, "100% F 1s", "DFT's"]], "BEB_cross_section_Å²": {"10 eV": 0.435, "12 eV": 1.02, "15 eV": 1.75, "20 eV": 3.29, "30 eV": 5.35, "50 eV": 7.04, "70 eV": 7.59, "100 eV": 7.61, "200 eV": 6.43, "500 eV": 4.02, "1000 eV": 2.51}, "its_peak": {"eV": 85, "Å²": 7.66}, "BEB_rate_coefficient_for_Maxwellian_electrons_m³_per_s": {"kT = 2 eV": 4.9e-16, "kT = 3 eV": 2.8e-15, "kT = 5 eV": 1.4e-14, "kT = 10 eV": 5.8e-14}, "agreement": "Its first level, at 8.22 eV, is 5% below ωB97M-V's vertical ionisation energy without its spin–orbit shift. Its peak is 14% above that on Hartree–Fock's levels, and its rate at kT = 3 eV is 15% above theirs."}, "in_ωB97M-V": {"dipole_moment_D": 0.0, "mean_polarisability_Å³": 7.6}, "atoms_in_ωB97X-D3(BJ)_Å": "Ta 0.000 0.000 0.000; F 1.770 -0.153 0.644; F -1.769 0.159 -0.647", "notes_on_the_results": {"doubts": ["The methods disagree on the spin of TaF2: the doublet is lower in ωB97M-V, by up to 0.05 eV. The relaxed TaF2 is taken as the quartet in every method."]}, "run_times": ["ωB97X-D3(BJ) relaxations of a neutral species, with its vibrations, and its single points in four functionals and with spin–orbit coupling, and its ions at that structure, its Hartree–Fock orbitals and its dipole in small fields, in PySCF (3 atoms): 386 s on 4 vCPUs (AMD EPYC).", "ωB97X-D3(BJ) single points of a neutral and its cation, with the neutral's Hartree–Fock orbitals and G0W0 levels, in PySCF (3 atoms): 26 s on 4 vCPUs (AMD EPYC)."]}